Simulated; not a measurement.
{"formula": "MoNiP", "space_group": "Pnma", "property": "optical response and colour of a metal", "method": {"name": "r²SCAN", "program": "dft", "known_error": "In our tests on 21 metals, its reflectance near 633 nm missed the measured one by 4 percentage points in the median, but by 19 to 28 in copper, TiN and AuAl₂, and in an earlier test by 38 in VN."}, "notes": ["The spectrum is that of independent particles, without local fields or spin–orbit coupling. The free electrons' damping isn't calculated, but taken as 0.1 eV. The transitions between bands are smeared by 0.1 eV, and their lifetimes, which would smooth peaks and dips, are left out.", "A reflectance is a flat surface's at normal incidence, and the colour is that of its mirror reflection in daylight. They and ε are means over polarisations. The film is free-standing and has that mean ε, and the sunlight is AM1.5G. The sphere is far smaller than the wavelength, and a value for a range is a mean over photon energy.", "The lowest plasmon is taken as the first energy at which ε₁ rises through zero with an ε₂ under 2, or under 5 if that zero is sharp. The strongest peak of energy loss can lie far higher. Over 8 eV ε₁ often grazes zero, so the plasmon can be many eV wide, and another zero could have counted. Its energy hasn't been tested against measurement."], "structure": {"cell": {"a": 5.755, "b": 3.623, "c": 6.989}, "sites": [["Mo", "4c", 0.0269, 0.25, 0.1725], ["Ni", "4c", 0.138, 0.25, 0.565], ["P", "4c", 0.2576, 0.25, 0.8813]], "relaxed_in": "r²SCAN", "starting_structure": "a calculated one from the Open Quantum Materials Database"}, "values": {"unscreened_plasma_energy_of_free_electrons_eV": 3.17, "least_unscreened_plasma_energy_over_polarisations_eV": 3.06, "polarisation_of_plasmon_and_onset": "none, as they are those of the mean ε", "lowest_plasmon_eV": 23.33, "interband_onset_eV": null, "reflectance_percent": {"450 nm": 50, "550 nm": 49, "633 nm": 51, "650 nm": 52}, "permittivity_at_633_nm": {"ε1": 5.0, "ε2": 21}, "interband_ε2": {"0.5 eV": 64, "0.75 eV": 36, "1 eV": 32, "1.25 eV": 26, "1.5 eV": 24, "2 eV": 21, "3 eV": 18, "5 eV": 9.8}, "colour_CIELAB": {"L*": 76, "a*": 1, "b*": 0, "C*": 1}, "sunlight_absorbed_by_an_opaque_piece_percent": 46, "daylight_through_a_10_nm_film_percent": 22, "width_of_hyperbolic_range_eV": 0.0, "absorption_of_a_small_sphere_in_water_um2_per_um3": {"400 to 700 nm": 11, "700 to 1350 nm": 4.9}, "mean_interband_ε2_from_800_to_2500_nm": 33}, "ground_state": {"method": "r²SCAN", "program": "dft", "energy_above_hull_meV_per_atom": 33, "magnetic_order": "none"}, "notes_on_the_results": {"notes": ["The free electrons' plasma energy is 3.17 eV (3.2 along a, 3.1 along b and 3.2 along c). The mean ε₁ first rises through zero at 0.79 eV, but with an ε₂ of 37 that is too damped to count as a plasmon. The lowest zero that is sharp, or has little loss, is the plasmon at 23.33 eV.", "The mean ε₂ of the transitions between bands is already over 1 at 0.3 eV, the lowest energy that is looked at, so no onset is given. A clear window, in which it stays under 1 just above the plasmon, is looked for only where the plasmon lies under 5 eV.", "At 633 nm, by axis, ε is −0.06 + 27i along a, 6.3 + 16i along b and 8.8 + 21i along c. Depending on the polarisation, it reflects 58% along a, 45% along b and 50% along c, a contrast of 14 points by the unrounded values.", "The absorption of a small sphere of it in water has no strong, clear peak between 0.5 and 5 eV, but rises to 49 μm² per μm³ by 5 eV. The sphere's plasmon needs ε₁ near −3.5 and a small ε₂.", "From 2.95 eV to 5.28 eV, ε₁ is negative for one polarisation and positive for another, and that is the widest of several such stretches. But to count as hyperbolic it has to be larger in size than ε₂ in both, and no such range is 0.05 eV wide. Within that stretch it comes nearest at 3.68 eV, where ε is −1.4 + 15i along a, 4.6 + 15i along b and −2.9 + 15i along c.", "The remaining notes are on the crystal's structure and ground state.", "The crystal lies 33 meV per atom above another structure of this formula, a measured one (COD 9013392) in space group P-62m."]}, "run_times": {"this_property": ["r²SCAN single point with independent-particle optics (12 atoms, 420 k-points, 210-point k-mesh for the optics, 163 bands, k·p interpolation between the k-points): 1.9 min on 4 vCPUs (AMD EPYC)."]}}